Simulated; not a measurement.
{"formula": "MoPd6Cu", "space_group": "P4/mmm", "property": "electric field gradients and quadrupole couplings", "method": {"name": "r²SCAN", "program": "our DFT code", "known_error": "In our tests on 74 crystals, 83 quadrupole couplings of various elements lay typically 10% from the measured ones, and within 25% four times in five, though small ones can be far off."}, "notes": ["The gradients are for atoms at rest. Vzz is the tensor's principal value of largest size. A coupling is the size of eQVzz/h, for the isotope's tabulated quadrupole moment Q (Stone, IAEA, INDC(NDS)-0833, 2021). A site's number counts its element's sites in the structure's order."], "caution": "Some of these results are doubtful; see the notes after them.", "values": {"sites": {"Mo": {"Vzz_1e21_V_per_m2": -3.37, "asymmetry": 0.0, "isotope": "95Mo", "quadrupole_coupling_size_MHz": 1.79, "highest_NQR_line_MHz": 0.537}, "Pd1": {"Vzz_1e21_V_per_m2": 8.25, "asymmetry": 0.1, "isotope": "105Pd", "quadrupole_coupling_size_MHz": 132, "highest_NQR_line_MHz": 39.4}, "Pd2": {"Vzz_1e21_V_per_m2": -6.9, "asymmetry": 0.25, "isotope": "105Pd", "quadrupole_coupling_size_MHz": 110, "highest_NQR_line_MHz": 32.6}, "Cu": {"Vzz_1e21_V_per_m2": 0.95, "asymmetry": 0.0, "Vzz_axis": "along c", "isotope": "63Cu", "quadrupole_coupling_size_MHz": 5.04, "highest_NQR_line_MHz": 2.52}}}, "structure": {"cell": {"a": 5.504, "c": 3.83}, "sites": [["Mo", "1a", 0, 0, 0], ["Pd", "2f", 0, 0.5, 0], ["Pd", "4k", 0.2466, 0.2466, 0.5], ["Cu", "1c", 0.5, 0.5, 0]], "relaxed_in": "r²SCAN", "starting_structure": "a guess, made by putting other elements into another crystal's structure, and relaxing or resizing it with learned potentials"}, "ground_state": {"method": "r²SCAN", "program": "our DFT code", "energy_above_hull_meV_per_atom": 2, "magnetic_order": "none"}, "notes_on_the_results": {"notes": ["By Löwdin's projections, Cu's d orbitals hold 9.80 electrons, and dxy + dx²−y² − (dxz + dyz)/2 − dz² is 0.00, with z along the axis of Vzz. These counts move charge from anions to cations, so they compare only between sites with like neighbours, and to about 0.03 electron. A positive imbalance makes Vzz more positive, but uneven p orbitals, which aren't counted, often outweigh it.", "The gradient at Pd1 and Pd2 is what is left of large parts that cancel. In our repeats of gradients over 0.3 × 10²¹ V/m² that passed our other checks, our DFT code's and VASP's sizes differed by over a quarter at 3 of 36 sites of Pd and 12 of 55 of Pt.", "At Mo, Pd1 and Pd2, a coarser mesh of k-points may change the gradient by up to a quarter, or by 0.04 × 10²¹ V/m² where it is small."]}, "run_times": {"this_property": ["Our DFT code, r²SCAN single point with electric field gradients (8 atoms, 3,388 k-points): 25 s on 16 vCPUs (AMD EPYC).", "Our DFT code, r²SCAN single point with electric field gradients (8 atoms, 1,536 k-points): 34 s on 4 vCPUs (AMD EPYC).", "Our DFT code, r²SCAN single point (8 atoms, 784 k-points): 32 s on 4 vCPUs (AMD EPYC).", "Together these used 11 vCPU-minutes."]}}